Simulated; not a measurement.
{"formula": "SmRhSi3", "space_group": "I4mm", "property": "optical response and colour of a metal", "method": {"name": "r²SCAN", "program": "our DFT code", "known_error": "In our tests on 21 metals, its reflectance near 633 nm missed the measured one by 4 percentage points in the median, but by 19 to 28 in copper, TiN and AuAl₂, and in an earlier test by 38 in VN."}, "notes": ["The spectrum is that of independent particles, without local fields or spin–orbit coupling. The free electrons' damping isn't calculated, but taken as 0.1 eV. The transitions between bands are smeared by 0.1 eV, and their lifetimes, which would smooth peaks and dips, are left out.", "A reflectance is a flat surface's at normal incidence, and the colour is that of its mirror reflection in daylight. They and ε are means over polarisations. The film is free-standing and has that mean ε, and the sunlight is AM1.5G. The sphere is far smaller than the wavelength, and a value for a range is a mean over photon energy.", "The 4f electrons of Sm are held in the core, so every transition from or to them is missing.", "The lowest plasmon is taken as the first energy at which ε₁ rises through zero with an ε₂ under 2, or under 5 if that zero is sharp. The strongest peak of energy loss can lie far higher. Over 8 eV ε₁ often grazes zero, so the plasmon can be many eV wide, and another zero could have counted. Its energy hasn't been tested against measurement.", "The remaining notes are on the crystal's structure and ground state.", "Sm is calculated as trivalent, with its 4f electrons held in the core, so their moment and levels are left out. Its PAW file is pslibrary's, regenerated with an added f projector that was set by agreement with VASP."], "structure": {"cell": {"a": 4.197, "c": 9.775}, "sites": [["Sm", "2a", 0, 0, 0], ["Rh", "2a", 0, 0, 0.3454], ["Si", "2a", 0, 0, 0.5849], ["Si", "4b", 0, 0.5, 0.2357]], "relaxed_in": "r²SCAN", "starting_structure": "a calculated one from the Materials Project"}, "values": {"unscreened_plasma_energy_of_free_electrons_eV": 4.38, "least_unscreened_plasma_energy_over_polarisations_eV": 3.93, "polarisation_of_plasmon_and_onset": "across c", "lowest_plasmon_eV": 17.24, "interband_onset_eV": null, "reflectance_percent": {"450 nm": 52, "550 nm": 55, "633 nm": 56, "650 nm": 56}, "permittivity_at_633_nm": {"ε1": 0.15, "ε2": 24}, "interband_ε2": {"0.5 eV": 34, "0.75 eV": 38, "1 eV": 30, "1.25 eV": 28, "1.5 eV": 32, "2 eV": 23, "3 eV": 18, "5 eV": 9.0}, "colour_CIELAB": {"L*": 79, "a*": 1, "b*": 2, "C*": 2}, "sunlight_absorbed_by_an_opaque_piece_percent": 42, "daylight_through_a_10_nm_film_percent": 21, "width_of_hyperbolic_range_eV": 0.0, "absorption_of_a_small_sphere_in_water_um2_per_um3": {"400 to 700 nm": 12, "700 to 1350 nm": 4.7}, "mean_interband_ε2_from_800_to_2500_nm": 32}, "ground_state": {"method": "r²SCAN", "program": "our DFT code", "energy_above_hull_meV_per_atom": 0, "magnetic_order_without_4f_moments": "none"}, "notes_on_the_results": {"notes": ["The free electrons' plasma energy is 4.38 eV (4.6 across c and 3.9 along c). The plasmon is given for light polarised across c, where the crystal conducts best. That polarisation's ε₁ first rises through zero at 0.95 eV, but with an ε₂ of 34 that is too damped to count as a plasmon. The lowest zero that is sharp, or has little loss, is the plasmon at 17.24 eV.", "For light polarised across c, the ε₂ of the transitions between bands is already over 1 at 0.3 eV, the lowest energy that is looked at, so no onset is given. A clear window, in which it stays under 1 just above the plasmon, is looked for only where the plasmon lies under 5 eV.", "At 633 nm, by axis, ε is −4.3 + 28i across c and 9.0 + 16i along c. Depending on the polarisation, it reflects 62% across c and 45% along c, a contrast of 17 points.", "The absorption of a small sphere of it in water has no strong, clear peak between 0.5 and 5 eV, but rises to 54 μm² per μm³ by 5 eV. The sphere's plasmon needs ε₁ near −3.5 and a small ε₂.", "From 1.62 eV to 3.72 eV, ε₁ is negative for one polarisation and positive for another, and that is the widest of several such stretches. But to count as hyperbolic it has to be larger in size than ε₂ in both, and no such range is 0.05 eV wide. Within that stretch it comes nearest at 2.12 eV, where ε is −5.3 + 24i across c and 9.3 + 17i along c."]}, "run_times": {"this_property": ["Our DFT code, r²SCAN single point with independent-particle optics (5 atoms, 864 k-points, 37 empty bands): 3.4 min on 4 vCPUs (AMD EPYC)."]}}